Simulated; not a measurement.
{"formula": "Ba3SbN", "space_group": "P6_3/mmc", "property": "point defect", "of": {"defect": "interstitial H"}, "method": {"name": "r²SCAN+rVV10 supercell at one k-point, searched from several starting structures in PBEsol, relaxed in VASP, given its energies by single points in our DFT code, corrected for its size, and set against HSE06's band edges", "program": "VASP 6.6.1 for the supercells' structures, with our DFT code for their energies, our DFT code for the band edges and the permittivity, and pydefect 0.10.1 for the correction", "known_error": "Hydrogen's levels were 0.07 eV from measured ones on average in eight semiconductors; formation energies were 0.5 eV off for Schottky and Frenkel pairs, nearly all in halides, and a like calculation of neutral oxygen vacancies was 0.8 eV off. All those tests but the oxygen vacancies' had VASP's energies for the supercells, and not our DFT code's. The cells weren't relaxed again in our DFT code, which would usually change the energies only slightly."}, "notes": ["Charges from +1 to −1 were calculated, in a supercell of 50 atoms whose images lie 10.0 Å apart. There, at one mean-value k-point, away from Γ, VASP relaxed eleven defect structures with PBEsol, and then, with r²SCAN+rVV10, the best at each charge that the defect held. A relaxation stops, often at its first step in the second functional, once it is predicted to gain under 4 meV more in the first or 8 meV in the second, and that gain is counted. One that runs out of steps may have up to 50 meV left. The size correction (after Kumagai and Oba) uses a static permittivity of 25 to 49 by axis.", "Only its likeliest places were calculated, so a lower one may have been missed. Only the nearest neighbours are listed, so longer bonds may be left out.", "The remaining notes are on the crystal's structure and ground state.", "Without spin–orbit coupling, a narrow gap in r²SCAN+rVV10 of a compound of Sb, Te, Hg or Tl can be too wide as well as too narrow."], "caution": "The crystal's structure or ground state is in some doubt; see the notes after the results.", "structure": {"cell": {"a": 7.529, "c": 6.627}, "sites": [["Ba", "6h", 0.8396, 0.6792, 0.25], ["Sb", "2c", "1/3", "2/3", 0.25], ["N", "2a", 0, 0, 0]], "relaxed_in": "r²SCAN+rVV10", "starting_structure": "a calculated one from the Materials Project"}, "values": {"host_band_gap_eV": 1.43, "stable_charges": [1, -1], "transition_levels": [{"charges": "+1/-1", "above_valence_band_eV": 1.28, "below_conduction_band_eV": 0.16}], "formation_energy_with_fermi_level_at_valence_band_top_eV": {"+1": -0.5, "-1": 2.06}, "formation_energy_with_fermi_level_in_mid_gap_eV": 0.22, "growth_for_these_energies": {"favours_the_defect": "most", "chemical_potentials_from_elements_at_0_K_eV": {"H": -0.71}, "in_equilibrium_with": ["H₂ gas at 1000 K and 1 bar"]}}, "ground_state": {"method": "r²SCAN+rVV10", "program": "our DFT code", "energy_above_hull_meV_per_atom": 0, "magnetic_order": "none"}, "notes_on_the_results": {"notes": ["Aligned by the mean electrostatic potential, HSE06's valence-band top lies 0.28 eV below r²SCAN+rVV10's, and its conduction-band bottom 0.24 eV above r²SCAN+rVV10's, whose gap is 0.92 eV with the supercell's settings. These values leave out spin–orbit coupling, which narrows the ground state's gap by 0.09 eV. Unless it is said below, a deep level stays put while those edges move, so its depth changes by that edge's shift.", "The formation energies and levels are from single points in our DFT code with r²SCAN+rVV10, at the same k-point, on the structures that VASP relaxed: the perfect cell's and the defect's at charges of +1, 0 and −1. The elements' energies are our DFT code's too, as the chemical potentials are. The structures, the spins and the orbitals that decide which states count are VASP's. So are r²SCAN's own gap and band edges above.", "The level (+1/−1) takes more than one electron at once (negative U), and there the charge 0 lies 0.15 eV higher by a hydrogen-like estimate.", "At a charge of +1, it has 1 N at 1.03 Å. At a charge of −1, it has 4 Ba at 2.62 Å and 2 Sb at 3.01 Å.", "H₂ is taken as no richer than at 1000 K and 1 bar, and all else is at 0 K. With the Fermi level less than 0.50 eV above the valence-band top its energy is below zero, so it would form until it had pushed the Fermi level back.", "The remaining notes are on the crystal's structure and ground state.", "Learned potentials relaxed some other structures of this formula and put them higher, and DFT didn't calculate them, so one may still be lower."]}, "run_times": {"this_property": ["Our DFT code, r²SCAN single point, 2 runs (10 atoms): 8 s (36 k-points) and 11 s (150 k-points) on 4 vCPUs.", "Our DFT code, r²SCAN single point with band energies, 2 runs (10 atoms, 36 k-points): 10 s (bands at 3 k-points) and 16 s (bands at 40 k-points) on 4 vCPUs (AMD EPYC).", "Our DFT code, HSE06 single point with band energies (10 atoms, 4×4×4 k-mesh, bands at 2 k-points): 89 s on 16 vCPUs (AMD EPYC).", "Our DFT code, r²SCAN single point with band energies (10 atoms, 80 k-points, bands at 4 k-points): 9 s on 4 vCPUs (AMD EPYC).", "Our DFT code, r²SCAN DFPT Γ-point phonons, permittivity and Born charges with their ground state (10 atoms, 80 k-points, 252-point k-mesh for the density and further k-points of its own for the field's response): 62 s on 16 vCPUs (AMD EPYC).", "pydefect, finite-size charge corrections, 11 runs: 2 to 3 s each on 4 vCPUs (AMD EPYC), summing to 23 s.", "Our DFT code, r²SCAN+rVV10 single point, 4 runs (1 k-point): from 17 s (50 atoms) to 2.4 min (51 atoms, spin-polarised) on 4 vCPUs (Intel Xeon), summing to 5.0 min.", "Our DFT code, r²SCAN+rVV10 single point with band energies (10 atoms, 80 k-points, bands at 4 k-points): 8 s on 4 vCPUs (Intel Xeon).", "Its runs, timed or not, include those on the perfect crystal, and any on an element, but not those behind its hull of competing phases."]}}